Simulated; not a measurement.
{"formula": "C14H12CoN2O10", "space_group": "P-1", "property": "band gap", "method": {"name": "HSE06, without phonons or spin–orbit coupling", "program": "dft", "known_error": "In our tests on 44 magnetic insulators of 3d metals, HSE06 missed the measured gap, mostly an edge of absorption, by 0.7 eV on average, and was usually too wide."}, "notes": ["The least direct gap is taken within one spin.", "Excitations within a partly filled d shell can absorb light far below this gap.", "Coordinates of k are in the reciprocal axes of the conventional cell.", "The remaining notes are on the crystal's structure and ground state.", "r²SCAN+rVV10 can choose the wrong magnetic order, or give one to a crystal that really has none."], "caution": "The crystal's structure or ground state is in some doubt; see the notes after the results.", "structure": {"cell": {"a": 4.929, "b": 6.549, "c": 12.089, "alpha": 93.9, "beta": 96.83, "gamma": 112.8}, "sites": [["N", "2i", 0.2278, 0.1294, 0.1641], ["H", "2i", 0.0672, 0.1138, 0.5859], ["H", "2i", 0.2868, 0.3441, 0.8984], ["H", "2i", 0.28, 0.5733, 0.3358], ["H", "2i", 0.3602, 0.5484, 0.5456], ["H", "2i", 0.4342, 0.9129, 0.1937], ["H", "2i", 0.5408, 0.2781, 0.9691], ["Co", "1a", 0, 0, 0], ["C", "2i", 0.0354, 0.6306, 0.8686], ["C", "2i", 0.1835, 0.3082, 0.2048], ["C", "2i", 0.2546, 0.9076, 0.5931], ["C", "2i", 0.3233, 0.4293, 0.309], ["C", "2i", 0.4039, 0.0582, 0.2285], ["C", "2i", 0.4504, 0.8308, 0.6651], ["C", "2i", 0.4859, 0.6395, 0.6258], ["O", "2i", 0.0993, 0.477, 0.831], ["O", "2i", 0.1476, 0.8178, 0.4956], ["O", "2i", 0.1436, 0.7488, 0.9641], ["O", "2i", 0.2062, 0.0733, 0.6402], ["O", "2i", 0.34, 0.223, 0.9252]], "relaxed_in": "r²SCAN+rVV10", "starting_structure": "a measured one from the Crystallography Open Database"}, "values": {"band_gap_eV": 2.74, "gap_type": "between opposite spins", "valence_top_at": "zone-boundary point k = (0, 0.5, 0)", "conduction_bottom_at": "zone-boundary point k = (0.5, −0.5, 0)", "least_direct_gap_eV": 2.76, "least_direct_gap_at": "zone-boundary point k = (0.5, −0.5, 0)"}, "ground_state": {"method": "r²SCAN+rVV10", "program": "dft", "energy_above_hull_meV_per_atom": 160, "band_gap_eV": 1.02, "magnetic_order": "ferromagnetic", "kind_of_order_is_decided_in_this_method": false}, "notes_on_the_results": {"notes": ["The valence top is in the minority spin, and the conduction bottom in the other.", "The remaining notes are on the crystal's structure and ground state.", "Its volume ends 7% smaller than in the measured structure from which it began. The calculation leaves out thermal and zero-point expansion.", "The magnetic order is undecided, since the lowest states are too close to rank with confidence."]}, "run_times": {"this_property": ["HSE06 single point with band energies (39 atoms, 30 k-points, bands at 6 k-points, spin-polarised): 85 s on 16 vCPUs (AMD EPYC)."]}}